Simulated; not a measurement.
{"material": "amorphous SiO₂/largely crystalline HfO₂ with an oxide layer of In", "family": "dipole layers between amorphous silica and largely crystalline hafnia", "design": {"dopant": "In", "codopant": null, "share": 50}, "added_cations_1e14_per_cm2": {"In": 7.26}, "method": "Learned potentials made this structure. NEP89 quenched the two films, and PET-MAD relaxed them, and then, with every mass set to 25 u, melted the middle of the stack at 5000 K, held it at 3200 K for 4.5 ps, cooled it to 1400 K in 9 ps and then to 100 K, and relaxed it. r²SCAN at 500 eV (PAW, Γ point, dipole correction) then relaxed it for up to 12 steps, towards 0.12 eV/Å. Atoms tagged 0 stayed where the potentials put them, and those tagged 2 moved as one body. The undoped stacks' and crystalline oxides' values were calculated beforehand in the DFT code, with the same PAW files. A threshold shift is the vacuum step of a blank, which is the same stack with a layer of HfO₂, less this stack's.", "check_against_measurements": "This method missed its check: for six elements, differences between mean shifts were 0.32 V off, where 0.25 was allowed and predicting no change gives 0.44. That supports a large change's direction, and not its size. The other quantities are unchecked. No measured shift was compared for In.", "limits": "There is no silicon channel, gate metal or fixed charge, and the layer was put at the interface by hand. The potentials have no explicit long-range electrostatics. PET-MAD's energies favour large dipoles more than r²SCAN's do, so it probably exaggerates differences between layers. The slab's free faces can set its gap. The melt's height is fixed by an assumed volume for each oxide, which the added thickness mostly repeats.", "note": "This is one small glass. Its step scatters from glass to glass by 0.6 to 1.2 V, depending on the layer, so only the mean of many is a prediction. A state's shares are as the DFT code divides it among the atoms, and another division would give other shares.", "zero_of_the_shifts": "The blank only adds HfO₂ to HfO₂, which should shift nothing, yet its vacuum step lies 0.26 ± 0.05 V from that of the stack with no layer, for an unknown cause. So the zero of these shifts is unsure by about that much, and those from the blank were mostly more negative than the measured ones. This layer's mean shift is negative from the blank and positive from the stack with no layer, so the calculation doesn't show which way it moves a threshold.", "threshold_shift_of_all_cells_V": {"mean": -0.026, "standard_error": 0.066, "cells": 124, "mean_from_the_stack_with_no_layer": 0.25}, "r2SCAN": {"vacuum_step_hafnia_less_silica_eV": -0.808, "slab_gap_eV": 2.813, "highest_filled_state_shares": {"Si": 0.0, "O": 0.95, "Hf": 0.05, "In": 0.0}, "lowest_empty_state_shares": {"Si": 0.03, "O": 0.56, "Hf": 0.07, "In": 0.34}, "threshold_shift_V": -1.045, "largest_force_left_eV_per_angstrom": 0.097, "dopants": {"In": {"effective_coordination_number": 4.82, "oxygen_bond_angstrom": 2.139, "share_of_its_oxygens_on_Si": 0.37, "share_of_its_oxygens_on_Hf": 0.8}}, "Si_O_Si_bridges": 41, "oxygens_on_one_Si": 14, "O_O_bonds": 0}, "structure_from_the_learned_potentials": {"cell_angstrom": [10.5, 10.5, 29.0], "elements": "Si Si Si O O O O O Si O O O O O O O O O Si O Si O O O Si O O O O O Si O Si O O Si Si O Si Si Si O O O Si O O O Si O O Si O Si Si O O O O O O O O Si O O O Si Si O Si Si Hf O O Hf Hf O Hf O O O O O O Hf O Hf O Hf Hf O O Hf Hf O O O O Hf O O Hf O O O O Hf Hf Hf O Hf O O O O O Hf O O O O O Hf O Hf Hf O Hf O O O Hf O Hf O O O O O Hf O O O In In O O O O O O In In In O O In O O O In In O", "tags": "10100011001001011011010010101011010110001111011001101101000110010101100012212221222112122222121212221112112111221111212111212122111122222121112111111111111111111111", "positions_angstrom": [[6.253, 7.679, 11.244], [5.356, 6.507, 5.922], [5.485, 1.695, 9.247], [4.18, 5.397, 5.761], [1.628, 4.806, 5.689], [1.114, 8.47, 7.856], [4.526, 2.509, 10.265], [2.984, 5.456, 12.833], [8.049, 5.33, 6.134], [6.78, 2.412, 8.586], [8.899, 10.038, 12.392], [6.089, 2.103, 6.07], [2.906, 4.525, 7.985], [1.308, 5.077, 14.916], [0.042, 10.028, 6.057], [8.47, 1.117, 14.65], [5.345, 6.574, 12.026], [6.75, 5.894, 5.328], [2.892, 5.58, 9.235], [7.791, 7.37, 11.522], [1.043, 8.726, 6.264], [5.671, 7.91, 9.755], [2.514, 9.02, 5.704], [9.442, 9.755, 8.39], [0.766, 1.701, 9.568], [4.476, 9.098, 7.608], [5.85, 9.074, 12.025], [7.927, 3.803, 6.642], [4.716, 6.657, 18.027], [8.487, 1.21, 6.839], [0.253, 4.683, 10.465], [2.265, 1.169, 9.936], [0.017, 8.71, 9.014], [2.456, 2.684, 12.05], [3.513, 2.834, 6.048], [10.366, 10.232, 11.645], [7.861, 0.123, 13.52], [0.571, 7.324, 5.603], [4.574, 1.642, 6.421], [4.758, 7.742, 8.442], [3.296, 1.774, 11.066], [10.284, 1.071, 10.737], [6.027, 0.424, 10.123], [4.099, 0.601, 11.917], [0.358, 5.767, 6.042], [0.698, 3.269, 9.857], [0.408, 9.136, 10.55], [5.62, 6.753, 7.504], [9.351, 6.058, 8.568], [1.45, 5.695, 9.976], [9.286, 4.973, 9.753], [4.083, 9.208, 6.027], [3.969, 5.165, 10.381], [0.388, 4.868, 16.269], [9.804, 0.37, 7.261], [9.636, 7.419, 9.33], [4.896, 7.964, 5.303], [0.142, 5.61, 7.663], [4.504, 1.344, 8.026], [6.664, 0.958, 12.692], [9.909, 6.179, 16.367], [0.369, 1.413, 7.966], [4.37, 0.25, 5.603], [4.378, 5.241, 11.961], [9.456, 5.36, 5.307], [2.934, 6.514, 16.344], [3.315, 7.041, 8.608], [0.866, 9.125, 14.23], [5.635, 0.135, 11.672], [8.207, 6.273, 7.454], [3.06, 4.377, 6.362], [7.349, 2.369, 7.05], [6.458, 7.866, 18.079], [9.904, 5.356, 23.641], [6.408, 8.162, 23.696], [6.414, 2.79, 18.36], [1.158, 9.314, 23.266], [9.906, 0.105, 23.642], [8.155, 4.063, 23.27], [4.727, 4.053, 18.008], [1.156, 7.844, 21.875], [1.155, 5.319, 21.683], [2.905, 5.356, 23.637], [9.976, 9.597, 18.882], [7.641, 1.275, 17.531], [2.906, 1.48, 22.167], [5.142, 9.018, 16.734], [8.158, 9.312, 23.27], [6.403, 2.913, 23.697], [6.405, 1.476, 22.172], [1.156, 4.064, 23.265], [8.154, 2.592, 21.884], [3.757, 3.528, 15.302], [2.907, 6.73, 22.167], [8.07, 5.416, 19.564], [4.664, 0.069, 21.684], [5.162, 1.036, 15.09], [2.907, 8.166, 23.692], [4.662, 5.32, 21.685], [4.656, 4.063, 23.267], [6.514, 6.493, 16.334], [3.776, 8.902, 19.194], [0.925, 0.514, 19.235], [8.157, 7.843, 21.881], [0.475, 7.602, 13.666], [6.42, 4.105, 19.93], [8.155, 5.316, 21.687], [3.164, 8.452, 17.394], [2.543, 6.734, 14.413], [4.747, 5.365, 16.333], [4.659, 7.844, 21.879], [9.904, 1.477, 22.17], [1.264, 7.69, 18.09], [7.077, 9.483, 14.418], [6.444, 9.512, 19.237], [6.382, 6.644, 19.978], [8.155, 0.067, 21.687], [6.485, 0.024, 16.361], [6.406, 5.354, 23.644], [9.885, 1.433, 20.077], [2.952, 6.14, 20.026], [9.933, 6.153, 20.043], [1.154, 0.069, 21.683], [10.252, 1.491, 15.808], [9.909, 8.165, 23.693], [4.625, 0.145, 19.533], [4.66, 9.314, 23.268], [1.154, 2.592, 21.876], [1.191, 6.031, 19.17], [2.518, 10.349, 17.307], [5.006, 1.223, 17.735], [8.25, 6.99, 18.334], [6.408, 6.727, 22.171], [4.657, 2.594, 21.878], [9.905, 6.728, 22.169], [6.407, 0.104, 23.646], [2.908, 0.106, 23.636], [0.394, 1.473, 17.598], [2.904, 2.916, 23.691], [6.358, 1.473, 19.986], [4.801, 5.348, 19.602], [2.846, 1.124, 19.951], [9.906, 2.915, 23.694], [6.342, 3.9, 15.75], [9.74, 8.235, 17.29], [3.369, 1.449, 16.23], [7.793, 9.041, 16.904], [8.033, 6.13, 14.129], [10.492, 4.919, 12.041], [10.473, 9.731, 15.466], [7.998, 4.16, 17.989], [1.128, 4.686, 17.706], [2.205, 3.53, 13.824], [8.088, 5.044, 16.0], [5.539, 2.833, 14.161], [9.905, 3.598, 15.854], [0.869, 10.155, 12.939], [6.463, 7.467, 14.394], [5.188, 3.985, 12.549], [4.608, 6.558, 14.552], [1.544, 1.858, 15.028], [9.358, 6.531, 12.629], [8.204, 0.194, 19.449], [2.374, 8.738, 14.782]]}, "structure_after_r2SCAN": {"cell_angstrom": [10.5, 10.5, 29.0], "elements": "Si Si Si O O O O O Si O O O O O O O O O Si O Si O O O Si O O O O O Si O Si O O Si Si O Si Si Si O O O Si O O O Si O O Si O Si Si O O O O O O O O Si O O O Si Si O Si Si Hf O O Hf Hf O Hf O O O O O O Hf O Hf O Hf Hf O O Hf Hf O O O O Hf O O Hf O O O O Hf Hf Hf O Hf O O O O O Hf O O O O O Hf O Hf Hf O Hf O O O Hf O Hf O O O O O Hf O O O In In O O O O O O In In In O O In O O O In In O", "tags": "10100011001001011011010010101011010110001111011001101101000110010101100012212221222112122222121212221112112111221111212111212122111122222121112111111111111111111111", "positions_angstrom": [[6.304, 7.703, 11.175], [5.356, 6.507, 5.922], [5.499, 1.671, 9.232], [4.18, 5.397, 5.761], [1.628, 4.806, 5.689], [1.114, 8.47, 7.856], [4.561, 2.484, 10.26], [3.032, 5.529, 12.695], [8.049, 5.33, 6.134], [6.78, 2.412, 8.586], [8.907, 10.086, 12.293], [6.089, 2.103, 6.07], [2.906, 4.525, 7.985], [1.261, 5.225, 14.712], [0.042, 10.028, 6.057], [8.442, 1.297, 14.434], [5.454, 6.551, 11.923], [6.75, 5.894, 5.328], [2.904, 5.581, 9.221], [7.861, 7.477, 11.392], [1.043, 8.726, 6.264], [5.688, 7.958, 9.715], [2.514, 9.02, 5.704], [9.442, 9.755, 8.39], [0.786, 1.735, 9.533], [4.476, 9.098, 7.608], [5.822, 9.053, 12.003], [7.927, 3.803, 6.642], [4.64, 6.848, 17.781], [8.487, 1.21, 6.839], [0.279, 4.694, 10.448], [2.27, 1.167, 9.883], [0.017, 8.71, 9.014], [2.491, 2.71, 11.968], [3.513, 2.834, 6.048], [10.371, 10.294, 11.576], [7.857, 0.24, 13.364], [0.571, 7.324, 5.603], [4.574, 1.642, 6.421], [4.758, 7.742, 8.442], [3.304, 1.756, 11.016], [10.275, 1.127, 10.674], [5.997, 0.35, 10.043], [4.061, 0.542, 11.838], [0.358, 5.767, 6.042], [0.736, 3.302, 9.806], [0.431, 9.17, 10.525], [5.62, 6.753, 7.504], [9.351, 6.058, 8.568], [1.475, 5.714, 9.98], [9.298, 4.974, 9.752], [4.083, 9.208, 6.027], [4.03, 5.155, 10.297], [0.351, 5.029, 16.07], [9.804, 0.37, 7.261], [9.66, 7.41, 9.337], [4.896, 7.964, 5.303], [0.142, 5.61, 7.663], [4.504, 1.344, 8.026], [6.652, 1.002, 12.51], [9.884, 6.339, 16.174], [0.369, 1.413, 7.966], [4.37, 0.25, 5.603], [4.439, 5.269, 11.867], [9.456, 5.36, 5.307], [2.861, 6.602, 16.137], [3.315, 7.041, 8.608], [0.843, 9.254, 14.13], [5.605, 0.106, 11.599], [8.207, 6.273, 7.454], [3.06, 4.377, 6.362], [7.349, 2.369, 7.05], [6.397, 8.049, 17.859], [9.87, 5.608, 23.371], [6.373, 8.415, 23.426], [6.39, 3.023, 18.07], [1.124, 9.566, 22.996], [9.872, 0.358, 23.372], [8.121, 4.316, 23.0], [4.635, 4.232, 17.809], [1.122, 8.096, 21.605], [1.12, 5.572, 21.413], [2.871, 5.609, 23.367], [9.962, 9.792, 18.656], [7.636, 1.472, 17.272], [2.872, 1.733, 21.897], [5.095, 9.152, 16.469], [8.124, 9.565, 23.0], [6.369, 3.166, 23.427], [6.371, 1.729, 21.902], [1.121, 4.316, 22.995], [8.119, 2.845, 21.614], [3.719, 3.663, 15.131], [2.873, 6.982, 21.897], [8.043, 5.629, 19.318], [4.63, 0.322, 21.414], [5.088, 1.111, 14.868], [2.873, 8.419, 23.422], [4.627, 5.573, 21.415], [4.622, 4.316, 22.997], [6.466, 6.593, 16.159], [3.786, 9.107, 18.942], [0.911, 0.706, 19.013], [8.122, 8.095, 21.611], [0.466, 7.746, 13.512], [6.384, 4.335, 19.651], [8.121, 5.569, 21.417], [3.116, 8.605, 17.17], [2.518, 6.865, 14.223], [4.673, 5.5, 16.14], [4.624, 8.097, 21.609], [9.87, 1.73, 21.9], [1.242, 7.837, 17.872], [7.082, 9.628, 14.276], [6.417, 9.775, 18.898], [6.33, 6.869, 19.715], [8.121, 0.32, 21.417], [6.443, 0.174, 16.18], [6.371, 5.606, 23.374], [9.869, 1.661, 19.821], [2.916, 6.387, 19.77], [9.893, 6.4, 19.784], [1.12, 0.322, 21.413], [10.188, 1.671, 15.639], [9.875, 8.418, 23.423], [4.586, 0.377, 19.279], [4.625, 9.566, 22.998], [1.12, 2.845, 21.606], [1.15, 6.175, 18.955], [2.463, 10.515, 17.136], [4.974, 1.422, 17.474], [8.204, 7.188, 18.092], [6.373, 6.98, 21.901], [4.622, 2.847, 21.608], [9.871, 6.981, 21.899], [6.372, 0.356, 23.376], [2.873, 0.359, 23.366], [0.377, 1.69, 17.396], [2.87, 3.168, 23.421], [6.312, 1.71, 19.717], [4.746, 5.559, 19.361], [2.825, 1.371, 19.692], [9.872, 3.168, 23.424], [6.321, 3.954, 15.707], [9.711, 8.409, 17.094], [3.307, 1.584, 16.027], [7.756, 9.193, 16.677], [7.978, 6.267, 13.973], [10.516, 4.931, 12.026], [10.415, 9.859, 15.326], [8.042, 4.327, 17.786], [1.092, 4.818, 17.499], [2.138, 3.659, 13.669], [8.057, 5.185, 15.808], [5.536, 2.928, 14.074], [9.862, 3.764, 15.628], [0.884, 10.294, 12.853], [6.43, 7.641, 14.276], [5.248, 4.015, 12.44], [4.574, 6.737, 14.385], [1.479, 1.986, 14.848], [9.376, 6.598, 12.534], [8.193, 0.426, 19.183], [2.334, 8.866, 14.71]]}, "run_times": ["melt and quench of 2 cells with the learned potential PET-MAD, 64 runs (164 atoms): 2,241 to 4,167 s each on 4 vCPUs (AMD EPYC, Intel Xeon).", "r²SCAN relaxation, 127 runs (164 atoms): 98 to 1,196 s each on 16 vCPUs (AMD EPYC, Intel Xeon).", "HSE06 single point, 4 runs (164 atoms): 420 to 508 s each on 16 vCPUs (AMD EPYC)."]}